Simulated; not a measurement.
{"material": "amorphous Al₂Si₂O₇ on monolayer MoS₂", "family": "amorphous insulators on monolayer channels", "design": {"channel": "MoS2", "host": "Al", "guest": "Si", "share": 0.5, "nitrogen": 0}, "what": "one periodic stack of amorphous Al₂Si₂O₇ and monolayer MoS₂, with two interfaces", "formula": "Al24Mo12H8O88S24Si24", "method": "A stack is periodic, with one perfect trigonal prismatic sheet of 12 formula units between the two faces of a film of the insulator. The film was melted and quenched alone by the learned potential PET-MAD, with every mass set to 25 u, and four hydrogens on each face, which extra anions balance (two H₂O in an oxide). Restraints kept it within 21 Å, the anions apart, and each hydrogen on an anion near its face. That potential, with D3's dispersion, laid the sheet on the film and set the stack's height. Then r²SCAN+rVV10 relaxed its atoms for up to about eight steps at Γ, and r²SCAN at one other k-point lined up the sheet and the film's middle by the potentials at their atoms. The insulator's edges are medians over 6 cells of the glass alone, which PET-MAD quenched and r²SCAN relaxed. They are from PBE0 with 1/ε∞ of exact exchange, in one snapshot of PET-MAD's zero-point and 300 K vibrations. The sheet is cut from the 2H crystal, as r²SCAN+rVV10 relaxes that. Its edges are the free sheet's in HSE06, each moved as spin–orbit coupling moves r²SCAN's. The code is our DFT code, but for the crystal, the spin–orbit shifts and the glass's ε∞, which are VASP's.", "check_against_measurements": {"summary": "This method failed its check, against 20 barriers for holes by photoemission on MoS₂ and WS₂ of one or more layers. A change of insulator was 1.31 eV off (root mean square), where 0.5 was allowed and predicting no change gives 1.28. The values were 1.0 eV off, and the worst, one each of TiO₂ and ZnO, 2.5 eV. Three changes of channel on silica were 0.95 eV off, against 0.57. Six conduction edges by internal photoemission were from 0.4 eV too low to 1.4 eV too high. These figures are from before hydrogen was tethered to the anions in the melt. The channel's gap, which the barrier for electrons subtracts, is unchecked, as are the density, the permittivity and the bonds.", "properties": {}}, "caveats": ["The barriers rest on the dipoles of the film's faces, which the potential and the assumed amount of hydrogen set, and the standard errors leave that out. The potential feels no long-range field, and nothing keeps a film unpolarised. So a stack's barriers are for the film's middle, between faces whose own can differ by 2 eV. An insulator that is grown on a sheet may meet it quite differently, and its screening of the sheet's gap isn't included.", "A stack has a gap if r²SCAN gives it over 0.3 eV at its one k-point. The others are averaged in, and the mean is unsound if they are the majority.", "By our own rule, a cell is partly crystallised if its cations' strongest Bragg peak is over half a perfect crystal's. Glassy ones have 0.15 to 0.4 of it, and some lie between.", "The hybrid's gaps of these glasses can miss those of real films by about 2 eV either way. Silica's is 9.9 eV against a measured 8.9 (Afanas'ev and Stesmans, 2000).", "The quick quench leaves defects in some films, such as molecules of water, or silicon with under four anions."], "against_photoemission": "This very pair wasn't compared. In the check's Al₂O₃ on monolayer MoS₂, the insulator's conduction edge over the channel's valence edge is 0.31 eV above one group's measured value, and the barrier for holes is 0.61 eV below one group's measured value. In the check's Al₂O₃ on multilayer MoS₂, the barrier for holes is within 0.1 eV of the median of 2 series of measurements (whose values span 0.0 eV). In the check's SiO₂ on monolayer MoS₂, the insulator's conduction edge over the channel's valence edge is 1.41 eV above one group's measured value. In the check's SiO₂ on multilayer MoS₂, the insulator's conduction edge over the channel's valence edge is 0.97 eV above one group's measured value. In the check's Al₀.₅₇Hf₀.₄₃O₁.₇₂ on multilayer MoS₂, the barrier for holes is 0.18 eV below one group's measured value. In the check's Al₀.₇₁Hf₀.₂₉O₁.₆₅ on multilayer MoS₂, the barrier for holes is 0.25 eV below one group's measured value. This design may miss by another amount.", "this_stack": {"electron_barrier_ev": 2.578, "hole_barrier_ev": 3.888, "r2scan_gap_at_one_k_point_ev": 2.053}, "mean_of_all_stacks": {"electron_barrier_ev": 2.692, "hole_barrier_ev": 3.774, "percent_with_a_gap": 100.0}, "partly_crystallised": false, "strongest_bragg_peak_of_the_cations": 0.191, "closest_pair_across_without_hydrogen": {"atoms": "S–Al", "angstrom": 2.57}, "hydrogens_on_no_anion": 0, "oxygens_with_two_or_more_hydrogens": 1, "silicons_with_under_four_anions": 0, "quench_ps": 13.8, "structure_from_learned_potential": {"lattice_angstrom": [[11.0, 0.0, 0.0], [-5.5, 9.526, 0.0], [0.0, 0.0, 27.634]], "sites_fractional": [["Mo", 0.1782, 0.6518, 0.0561], ["S", 0.8459, 0.3175, 0.0007], ["S", 0.8434, 0.3191, 0.1136], ["Mo", 0.3454, 0.9853, 0.0563], ["S", 0.0115, 0.6524, 0.0], ["S", 0.012, 0.6528, 0.1126], ["Mo", 0.1791, 0.1516, 0.0574], ["S", 0.8458, 0.8195, 0.0007], ["S", 0.8461, 0.8166, 0.1135], ["Mo", 0.3433, 0.4839, 0.0571], ["S", 0.0116, 0.1518, 0.002], ["S", 0.0134, 0.1516, 0.1147], ["Mo", 0.5129, 0.819, 0.0566], ["S", 0.1764, 0.4832, 0.0008], ["S", 0.1789, 0.4886, 0.1132], ["Mo", 0.5104, 0.3167, 0.0553], ["S", 0.1784, 0.9865, 0.0005], ["S", 0.1787, 0.9849, 0.1127], ["Mo", 0.6804, 0.651, 0.0569], ["S", 0.3421, 0.3176, 0.0004], ["S", 0.3464, 0.3188, 0.1129], ["Mo", 0.8451, 0.9839, 0.058], ["S", 0.5139, 0.651, 0.0021], ["S", 0.5123, 0.6516, 0.1131], ["Mo", 0.679, 0.1517, 0.0568], ["S", 0.3461, 0.8187, 1.0], ["S", 0.3459, 0.8177, 0.1118], ["Mo", 0.8444, 0.4843, 0.0563], ["S", 0.5132, 0.1508, 0.9997], ["S", 0.512, 0.1523, 0.1125], ["Mo", 0.0122, 0.8192, 0.0565], ["S", 0.6785, 0.4847, 0.9994], ["S", 0.6749, 0.481, 0.111], ["Mo", 0.0114, 0.3191, 0.0581], ["S", 0.6805, 0.9858, 0.0009], ["S", 0.6774, 0.9848, 0.1133], ["O", 0.174, 0.4164, 0.4014], ["O", 0.5701, 0.4781, 0.5356], ["Si", 0.6022, 0.2393, 0.3564], ["O", 0.0284, 0.7553, 0.7113], ["Si", 0.4041, 0.9817, 0.4104], ["O", 0.1193, 0.331, 0.6739], ["O", 0.383, 0.1229, 0.8177], ["O", 0.5575, 0.4549, 0.44], ["O", 0.3036, 0.7452, 0.5489], ["Al", 0.7811, 0.4525, 0.7762], ["O", 0.2918, 0.9132, 0.203], ["O", 0.3927, 0.3194, 0.7014], ["O", 0.0171, 0.5392, 0.4251], ["Al", 0.1141, 0.5053, 0.2415], ["Si", 0.6024, 0.899, 0.4364], ["O", 0.3606, 0.6651, 0.3478], ["Al", 0.6362, 0.6662, 0.5323], ["O", 0.4707, 0.3207, 0.8986], ["O", 0.3367, 0.3922, 0.3163], ["Al", 0.0128, 0.1635, 0.2097], ["Al", 0.2464, 0.4803, 0.3463], ["Si", 0.9922, 0.1369, 0.5709], ["O", 0.0988, 0.3491, 0.7648], ["O", 0.9764, 0.5365, 0.2325], ["O", 0.2725, 0.3291, 0.5016], ["O", 0.9316, 0.0401, 0.6168], ["O", 0.7384, 0.0411, 0.4528], ["Si", 0.2714, 0.1559, 0.6974], ["Si", 0.3032, 0.7293, 0.6076], ["Si", 0.3895, 0.6267, 0.8516], ["Al", 0.4706, 0.4353, 0.6552], ["O", 0.2283, 0.5633, 0.4795], ["O", 0.4519, 0.9549, 0.7722], ["O", 0.9103, 0.642, 0.7871], ["Si", 0.3339, 0.0027, 0.7781], ["O", 0.561, 0.3502, 0.333], ["Si", 0.7673, 0.2102, 0.8347], ["Si", 0.1869, 0.4007, 0.6228], ["O", 0.6282, 0.1551, 0.3136], ["O", 0.5673, 0.5902, 0.3563], ["O", 0.237, 0.1106, 0.642], ["O", 0.7646, 0.5002, 0.7168], ["O", 0.1116, 0.3505, 0.2135], ["Si", 0.1974, 0.5174, 0.7727], ["O", 0.9037, 0.2467, 0.8674], ["O", 0.8269, 0.6526, 0.2882], ["Si", 0.1042, 0.4657, 0.4416], ["O", 0.6412, 0.8806, 0.3048], ["Al", 0.8605, 0.858, 0.6254], ["O", 0.4629, 0.5345, 0.8358], ["O", 0.3058, 0.0186, 0.5534], ["O", 0.3143, 0.0535, 0.7256], ["O", 0.712, 0.7166, 0.4775], ["O", 0.5251, 0.9384, 0.3943], ["O", 0.3475, 0.5892, 0.7466], ["Al", 0.1624, 0.1578, 0.4849], ["O", 0.1874, 0.8549, 0.7915], ["O", 0.0798, 0.3047, 0.5817], ["Si", 0.7704, 0.5331, 0.6579], ["O", 0.7365, 0.3177, 0.3907], ["O", 0.4894, 0.7835, 0.8293], ["Al", 0.8454, 0.4068, 0.4377], ["O", 0.1033, 0.6583, 0.315], ["Al", 0.8384, 0.7058, 0.7327], ["Si", 0.7191, 0.6237, 0.2442], ["O", 0.8108, 0.3197, 0.7896], ["O", 0.6211, 0.4419, 0.6335], ["O", 0.2264, 0.5603, 0.6199], ["O", 0.2624, 0.8576, 0.3895], ["Al", 0.5191, 0.2535, 0.8515], ["O", 0.4918, 0.7979, 0.4768], ["Si", 0.6161, 0.5644, 0.8202], ["O", 0.9125, 0.5577, 0.6339], ["O", 0.0179, 0.8534, 0.6105], ["O", 0.464, 0.8058, 0.6246], ["O", 0.7039, 0.0484, 0.8136], ["O", 0.4453, 0.6118, 0.5366], ["Al", 0.6292, 0.6301, 0.4242], ["Si", 0.5631, 0.9177, 0.7939], ["Al", 0.2624, 0.765, 0.3392], ["O", 0.1319, 0.1502, 0.2488], ["Si", 0.7916, 0.9488, 0.7221], ["Si", 0.361, 0.6828, 0.5084], ["O", 0.4607, 0.1343, 0.3868], ["O", 0.7574, 0.4325, 0.4846], ["Al", 0.1745, 0.0115, 0.5897], ["Si", 0.3632, 0.0759, 0.5], ["O", 0.7097, 0.7559, 0.2244], ["O", 0.7586, 0.5509, 0.2006], ["Al", 0.3869, 0.4268, 0.5439], ["O", 0.3407, 0.4039, 0.6085], ["O", 0.6221, 0.862, 0.7467], ["O", 0.7277, 0.6747, 0.8582], ["O", 0.4956, 0.2359, 0.5031], ["Si", 0.5104, 0.4556, 0.318], ["O", 0.1332, 0.4215, 0.2972], ["O", 0.6301, 0.4223, 0.813], ["Al", 0.5207, 0.6619, 0.7337], ["O", 0.8759, 0.1202, 0.5317], ["Al", 0.5889, 0.7634, 0.634], ["O", 0.7356, 0.8867, 0.668], ["Al", 0.3666, 0.8235, 0.2323], ["O", 0.8034, 0.6993, 0.6669], ["Al", 0.9863, 0.6604, 0.2747], ["Al", 0.5476, 0.7452, 0.3463], ["O", 0.0133, 0.1213, 0.4528], ["Si", 0.0732, 0.7175, 0.7631], ["O", 0.5198, 0.613, 0.6727], ["O", 0.2311, 0.5476, 0.8303], ["Al", 0.1989, 0.3214, 0.2676], ["Al", 0.6991, 0.9008, 0.2387], ["O", 0.1348, 0.1426, 0.7266], ["O", 0.6329, 0.7913, 0.4038], ["O", 0.8425, 0.0535, 0.2206], ["Si", 0.598, 0.3963, 0.488], ["O", 0.7005, 0.7599, 0.5871], ["O", 0.3703, 0.6322, 0.9087], ["O", 0.6461, 0.2117, 0.866], ["O", 0.4195, 0.9877, 0.469], ["O", 0.5548, 0.9322, 0.229], ["O", 0.5579, 0.5157, 0.2643], ["O", 0.0988, 0.087, 0.5473], ["O", 0.8707, 0.8757, 0.7452], ["O", 0.946, 0.3158, 0.462], ["Si", 0.0575, 0.2329, 0.7219], ["O", 0.2157, 0.7881, 0.6342], ["O", 0.2782, 0.6464, 0.2273], ["O", 0.8868, 0.1187, 0.7231], ["O", 0.1115, 0.5954, 0.7566], ["Al", 0.5618, 0.9892, 0.2927], ["O", 0.0685, 0.8379, 0.2455], ["Si", 0.8939, 0.1459, 0.4737], ["O", 0.2442, 0.0712, 0.4653], ["O", 0.3789, 0.8814, 0.2952], ["O", 0.6448, 0.6288, 0.7641], ["Al", 0.0438, 0.7326, 0.6464], ["H", 0.0635, 0.9179, 0.2577], ["H", 0.8309, 0.5242, 0.2078], ["H", 0.3498, 0.0128, 0.1989], ["H", 0.1627, 0.877, 0.2266], ["H", 0.8256, 0.7071, 0.8527], ["H", 0.9933, 0.2987, 0.8517], ["H", 0.4496, 0.6583, 0.9299], ["H", 0.3816, 0.3164, 0.898]]}, "structure_after_r2scan": {"lattice_angstrom": [[11.0, 0.0, 0.0], [-5.5, 9.526, 0.0], [0.0, 0.0, 27.634]], "sites_fractional": [["Mo", 0.1766, 0.631, 0.0565], ["S", 0.8442, 0.2965, 0.0011], ["S", 0.8419, 0.298, 0.1145], ["Mo", 0.3432, 0.9637, 0.0569], ["S", 0.0091, 0.6307, 0.0003], ["S", 0.0097, 0.6306, 0.1135], ["Mo", 0.1767, 0.1311, 0.058], ["S", 0.843, 0.7984, 0.0012], ["S", 0.8431, 0.7946, 0.1146], ["Mo", 0.3423, 0.4636, 0.0573], ["S", 0.0084, 0.1305, 0.0026], ["S", 0.0115, 0.1318, 0.1163], ["Mo", 0.5104, 0.7972, 0.0572], ["S", 0.1746, 0.4622, 0.0008], ["S", 0.1785, 0.4681, 0.1135], ["Mo", 0.5087, 0.2959, 0.0557], ["S", 0.1761, 0.965, 0.0007], ["S", 0.1763, 0.9637, 0.1132], ["Mo", 0.6777, 0.6294, 0.0575], ["S", 0.3399, 0.2961, 0.0005], ["S", 0.3451, 0.2982, 0.1137], ["Mo", 0.8424, 0.9627, 0.0589], ["S", 0.5121, 0.6301, 0.0019], ["S", 0.5101, 0.6297, 0.1141], ["Mo", 0.6768, 0.1302, 0.0575], ["S", 0.344, 0.7978, 0.0003], ["S", 0.3436, 0.7967, 0.1129], ["Mo", 0.8426, 0.4631, 0.0569], ["S", 0.5105, 0.1292, 1.0], ["S", 0.5091, 0.1308, 0.1133], ["Mo", 0.0094, 0.7973, 0.0571], ["S", 0.6771, 0.4637, 0.9998], ["S", 0.673, 0.4588, 0.1118], ["Mo", 0.01, 0.2987, 0.0587], ["S", 0.6785, 0.9639, 0.0012], ["S", 0.6744, 0.9625, 0.1143], ["O", 0.1724, 0.4226, 0.4011], ["O", 0.5719, 0.4862, 0.5352], ["Si", 0.6004, 0.2447, 0.3568], ["O", 0.0306, 0.7626, 0.7106], ["Si", 0.4061, 0.9877, 0.4114], ["O", 0.1219, 0.3383, 0.674], ["O", 0.3863, 0.1265, 0.8186], ["O", 0.5612, 0.4622, 0.4398], ["O", 0.3053, 0.7518, 0.5486], ["Al", 0.7843, 0.4587, 0.7747], ["O", 0.2876, 0.9111, 0.2022], ["O", 0.3954, 0.3275, 0.7015], ["O", 0.0158, 0.5447, 0.4263], ["Al", 0.1087, 0.5034, 0.241], ["Si", 0.6032, 0.9035, 0.4359], ["O", 0.3586, 0.6704, 0.3478], ["Al", 0.6375, 0.6738, 0.5316], ["O", 0.4823, 0.343, 0.8946], ["O", 0.3341, 0.3973, 0.316], ["Al", 0.0118, 0.1625, 0.2086], ["Al", 0.2437, 0.4857, 0.3456], ["Si", 0.9938, 0.1442, 0.5713], ["O", 0.1022, 0.357, 0.765], ["O", 0.972, 0.5367, 0.235], ["O", 0.2731, 0.3348, 0.5018], ["O", 0.9336, 0.0474, 0.6173], ["O", 0.7392, 0.0442, 0.4534], ["Si", 0.2743, 0.1638, 0.6978], ["Si", 0.3054, 0.7363, 0.6073], ["Si", 0.3935, 0.6331, 0.8508], ["Al", 0.4728, 0.4422, 0.655], ["O", 0.2265, 0.5664, 0.4803], ["O", 0.4532, 0.959, 0.7713], ["O", 0.9117, 0.6483, 0.7862], ["Si", 0.3365, 0.0085, 0.7781], ["O", 0.5574, 0.3547, 0.3342], ["Si", 0.7716, 0.2181, 0.8331], ["Si", 0.1889, 0.4078, 0.6228], ["O", 0.6244, 0.1602, 0.3137], ["O", 0.5654, 0.5951, 0.3558], ["O", 0.2392, 0.1187, 0.6423], ["O", 0.7677, 0.507, 0.7155], ["O", 0.1055, 0.3489, 0.2136], ["Si", 0.2004, 0.5261, 0.7722], ["O", 0.9085, 0.2545, 0.8654], ["O", 0.8226, 0.6546, 0.2892], ["Si", 0.1029, 0.4706, 0.4418], ["O", 0.6389, 0.8875, 0.3051], ["Al", 0.8622, 0.8651, 0.6251], ["O", 0.4624, 0.5407, 0.8309], ["O", 0.3074, 0.0251, 0.5541], ["O", 0.3184, 0.0624, 0.726], ["O", 0.7123, 0.7234, 0.4767], ["O", 0.5275, 0.9464, 0.3945], ["O", 0.3488, 0.5977, 0.7449], ["Al", 0.1641, 0.1634, 0.4853], ["O", 0.1888, 0.8613, 0.7908], ["O", 0.0805, 0.3121, 0.5819], ["Si", 0.7726, 0.5402, 0.6568], ["O", 0.7355, 0.3227, 0.391], ["O", 0.4931, 0.7917, 0.8295], ["Al", 0.8446, 0.4111, 0.4381], ["O", 0.0969, 0.6659, 0.3187], ["Al", 0.8397, 0.7122, 0.732], ["Si", 0.7169, 0.6279, 0.2445], ["O", 0.8135, 0.3253, 0.7874], ["O", 0.6227, 0.4488, 0.6326], ["O", 0.2281, 0.5673, 0.6197], ["O", 0.2644, 0.8617, 0.3914], ["Al", 0.5241, 0.2621, 0.8503], ["O", 0.4902, 0.8013, 0.4758], ["Si", 0.6162, 0.5679, 0.8185], ["O", 0.9152, 0.5662, 0.6326], ["O", 0.0201, 0.8617, 0.6104], ["O", 0.4658, 0.8126, 0.6245], ["O", 0.7065, 0.0554, 0.8127], ["O", 0.446, 0.618, 0.5366], ["Al", 0.6317, 0.6366, 0.423], ["Si", 0.5656, 0.9241, 0.7936], ["Al", 0.2598, 0.7708, 0.3399], ["O", 0.1313, 0.1516, 0.2484], ["Si", 0.7935, 0.9557, 0.7217], ["Si", 0.3608, 0.6875, 0.5081], ["O", 0.4603, 0.1399, 0.388], ["O", 0.7581, 0.4358, 0.4856], ["Al", 0.1765, 0.0195, 0.59], ["Si", 0.3649, 0.0822, 0.5007], ["O", 0.7031, 0.7584, 0.226], ["O", 0.7615, 0.5629, 0.2], ["Al", 0.3884, 0.4331, 0.5437], ["O", 0.3421, 0.4106, 0.6083], ["O", 0.6241, 0.8679, 0.7464], ["O", 0.7232, 0.677, 0.8577], ["O", 0.4944, 0.2437, 0.5038], ["Si", 0.5073, 0.4594, 0.3177], ["O", 0.1288, 0.4227, 0.2973], ["O", 0.6323, 0.4276, 0.8108], ["Al", 0.5227, 0.6683, 0.7332], ["O", 0.8774, 0.1261, 0.532], ["Al", 0.5908, 0.7703, 0.6335], ["O", 0.7368, 0.8936, 0.6676], ["Al", 0.363, 0.8246, 0.2325], ["O", 0.8051, 0.7063, 0.6662], ["Al", 0.9824, 0.662, 0.2763], ["Al", 0.5456, 0.7503, 0.3457], ["O", 0.0143, 0.1252, 0.4535], ["Si", 0.0745, 0.7241, 0.7624], ["O", 0.5223, 0.62, 0.6721], ["O", 0.235, 0.5592, 0.8296], ["Al", 0.1935, 0.3214, 0.2677], ["Al", 0.696, 0.9057, 0.2388], ["O", 0.1375, 0.1501, 0.7269], ["O", 0.6332, 0.7967, 0.4029], ["O", 0.8412, 0.0562, 0.2207], ["Si", 0.5996, 0.4029, 0.4881], ["O", 0.7025, 0.7673, 0.5865], ["O", 0.3785, 0.6329, 0.9081], ["O", 0.652, 0.2216, 0.8647], ["O", 0.4239, 0.996, 0.4701], ["O", 0.551, 0.9355, 0.2292], ["O", 0.5556, 0.5153, 0.2637], ["O", 0.1012, 0.0953, 0.5478], ["O", 0.8733, 0.8826, 0.7442], ["O", 0.9458, 0.3195, 0.4619], ["Si", 0.0601, 0.2404, 0.7221], ["O", 0.2179, 0.7953, 0.6337], ["O", 0.2734, 0.6471, 0.2294], ["O", 0.8893, 0.1259, 0.7231], ["O", 0.1123, 0.6016, 0.7555], ["Al", 0.558, 0.9943, 0.2925], ["O", 0.0632, 0.8373, 0.245], ["Si", 0.8948, 0.1504, 0.4739], ["O", 0.2444, 0.0749, 0.466], ["O", 0.3751, 0.8857, 0.2954], ["O", 0.6483, 0.6352, 0.7626], ["Al", 0.0462, 0.7402, 0.6457], ["H", 0.0604, 0.9183, 0.2574], ["H", 0.83, 0.532, 0.2074], ["H", 0.345, 0.0104, 0.1968], ["H", 0.1557, 0.8744, 0.2256], ["H", 0.8217, 0.7078, 0.8559], ["H", 0.9976, 0.2961, 0.8492], ["H", 0.4547, 0.6471, 0.9293], ["H", 0.3891, 0.3126, 0.9056]]}, "definitions": "The barrier for holes is the channel's valence edge less the insulator's, and that for electrons is the insulator's conduction edge less the channel's. By our own rule, the glass's valence edge passes over one filled level for every 20 anions, which in oxides usually puts it 0.2 to 0.7 eV under the highest, and with nitrogen can put it further. Its conduction edge passes over up to as many empty levels that are spread over fewer than ten atoms.", "run_times": ["r²SCAN and HSE06 on the channel in our DFT code, 2 runs (3 to 12 atoms): 8 to 30 s each on 16 vCPUs (AMD EPYC, Intel Xeon).", "melt, quench and vibrations of the glass with PET-MAD, 6 runs (121 atoms): 1,973 to 2,787 s each on 4 vCPUs (AMD EPYC).", "r²SCAN relaxation of the glass in our DFT code, 6 runs (121 atoms): 88 to 274 s each on 16 vCPUs (AMD EPYC).", "levels of the glass in our DFT code, once with HSE06 and twice with dielectric-dependent PBE0, 6 runs (121 atoms): 221 to 248 s each on 16 vCPUs (AMD EPYC).", "melt and quench of the film with PET-MAD, 16 runs (144 atoms): 880 to 1,830 s each on 4 vCPUs (AMD EPYC, Intel Xeon).", "relaxation of the sheet on the film with PET-MAD and D3, 16 runs (180 atoms): 346 to 1,349 s each on 4 vCPUs (AMD EPYC, Intel Xeon).", "r²SCAN+rVV10 relaxation of the stack in our DFT code, 16 runs (180 atoms): 44 to 125 s each on 16 vCPUs (AMD EPYC, Intel Xeon)."]}